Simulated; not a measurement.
{"formula": "Zr2Al3", "space_group": "Fdd2", "property": "relaxed structure and formation energy", "method": {"name": "r²SCAN", "program": "dft", "known_error": "On alloys and other crystals with few anions or none in our tests, it missed measured formation enthalpies by 0.05 eV per atom and volumes by 1.5% on average."}, "notes": ["A learned potential took the relaxation's first steps, and DFT finished it. No distortion of lower symmetry was looked for, except any that an order of spins or orbitals brings, so the crystal may be unstable against one.", "The hull is built from a list of measured and predicted phases of these elements, in the same method. Most of those were relaxed by a learned potential and then loosely by DFT, which in a few left the potential's cell as it was.", "In our tests the cohesive energies of 22 transition metals missed by 0.4 eV per atom on average, and a compound carries its elements' errors in proportion.", "The states at the Fermi level are averaged over about 0.1 eV.", "A label such as Al1 counts that element's sites, in the structure's order.", "The formation energy is relative to ω-Zr (lower in r²SCAN than its usual form) and fcc Al.", "Our list of phases has no other structure of this formula, so none was compared."], "structure": {"cell": {"a": 9.589, "b": 13.944, "c": 5.569}, "sites": [["Zr", "16b", 0.0688, 0.1973, 0], ["Al", "8a", 0, 0, 0.1405], ["Al", "16b", 0.069, 0.1156, 0.5077]], "relaxed_in": "r²SCAN", "before_relaxation": {"source": "a calculated one from the Materials Project", "space_group": "Fdd2", "cell": {"a": 9.581, "b": 13.935, "c": 5.565}, "sites": [["Zr", "16b", 0.0688, 0.1973, 0], ["Al", "8a", 0, 0, 0.1407], ["Al", "16b", 0.069, 0.1156, 0.5076]]}}, "values": {"formation_energy_eV_per_atom": -0.573, "energy_above_hull_meV_per_atom": 8, "cohesive_energy_eV_per_atom": 5.0, "band_gap_eV": 0.0, "states_at_fermi_level_per_eV_per_atom": 0.49, "unenhanced_sommerfeld_coefficient_mJ_per_K2_per_mol_of_atoms": 1.15, "density_g_per_cm3": 4.7, "volume_Å3_per_atom": 18.61, "magnetic_order": "none", "dimensions_of_bonding": 3, "is_polar": true, "nearest_neighbours_Å": {"Al–Al": 2.64, "Zr–Al": 2.88}, "neighbours": {"Zr": "9 Al at 2.88 to 3.20 Å and 4 Zr (2 at 3.41 and 2 at 3.43 Å)", "Al1": "4 Al (2 at 2.64 and 2 at 2.69 Å) and 6 Zr (2 at 2.88, 2 at 2.94 and 2 at 3.20 Å)", "Al2": "4 Al (1 at 2.64, 1 at 2.69 and 2 at 2.78 Å) and 6 Zr at 2.89 to 3.05 Å"}, "lowest_mixture_of_other_formulas": [{"formula": "Zr6Al7", "space_group": "R-3m", "share_of_atoms": 0.52, "formation_energy_eV_per_atom": -0.558, "structure_is_by_analogy": true}, {"formula": "ZrAl2", "space_group": "P6_3/mmc", "share_of_atoms": 0.48, "formation_energy_eV_per_atom": -0.607, "structure_is_from": "the Materials Project"}], "energy_above_that_mixture_meV_per_atom": 8}, "measured": ["Measured: density 4.7 g/cm³ (X-ray density).", "Measured: formation enthalpy -270 kJ/mol (Knudsen effusion)."], "notes_on_the_results": {"notes": ["The relaxed crystal is itself among the listed phases, one from the Materials Project, and the Materials Project or the COD lists a sample in its space group.", "No lower state came from starting with parallel or opposed spins."]}, "run_times": {"relaxation_and_ground_state": ["r²SCAN single point, 6 runs (10 atoms): from 5 s (192 k-points, light settings) to 27 s (192 k-points, spin-polarised, light settings) on 4 vCPUs (AMD EPYC), summing to 97 s.", "r²SCAN single point, 5 runs (spin-polarised, light settings): from 15 s (10 atoms, 192 k-points) to 33 s (20 atoms, 96 k-points) on 16 vCPUs, summing to 2.2 min.", "r²SCAN relaxation (10 atoms, 245 k-points, 5 steps): 26 s on 16 vCPUs (AMD EPYC).", "r²SCAN single point with band energies (10 atoms, 245 k-points, bands at 195 k-points): 21 s on 16 vCPUs (Intel Xeon).", "Together these used 54 vCPU-minutes."]}}